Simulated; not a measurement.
{"formula": "LaCo2B2", "space_group": "I4/mmm", "property": "plasma frequency and Fermi velocity", "method": {"name": "r²SCAN", "program": "The DFT code and BoltzTraP2 26.3.1", "known_error": "In our tests on 28 metals, its plasma frequencies missed the measured ones by 13% in the median and were mostly too high, most of all in the magnets Fe and FeSn, at 1.7 and 2.6 times the measured."}, "notes": ["BoltzTraP2 interpolated the bands from 264 irreducible k-points. The sums over the Fermi surface are at 300 K, without spin–orbit coupling. The plasma frequency is Drude's, unscreened. All electrons are taken to have one mean free path λ, which isn't calculated. Correlations that make electrons heavier are left out."], "caution": "The crystal's structure or ground state is in some doubt; see the notes after the results.", "structure": {"cell": {"a": 3.58, "c": 10.29}, "sites": [["La", "2a", 0, 0, 0], ["Co", "4d", 0, 0.5, 0.25], ["B", "4e", 0, 0, 0.3306]], "relaxed_in": "r²SCAN", "starting_structure": "a calculated one from the Materials Project"}, "values": {"plasma_frequency_eV": 3.78, "rms_fermi_velocity_1e5_m_per_s": 4.26, "resistivity_times_mean_free_path_1e-16_ohm_m2": 15.0, "lowest_plasma_frequency_eV": 3.6, "highest_plasma_frequency_eV": 4.11, "resistivity_times_mean_free_path_along_best_axis_1e-16_ohm_m2": 12.7, "resistivity_times_mean_free_path_along_worst_axis_1e-16_ohm_m2": 16.4}, "ground_state": {"method": "r²SCAN", "program": "dft", "energy_above_hull_meV_per_atom": 0, "magnetic_order": "none"}, "notes_on_the_results": {"notes": ["The plasma frequency is 3.60 eV in the ab plane and 4.11 along c, with a root mean square of 3.78.", "The resistivity times λ is 16.4 × 10⁻¹⁶ Ω m² in the ab plane and 12.7 along c, with a harmonic mean of 15.0.", "The remaining notes are on the crystal's structure and ground state.", "Learned potentials relaxed some other structures of this formula and put them higher, and DFT didn't calculate them, so one may still be lower."]}, "run_times": {"this_property": ["r²SCAN single point with band energies, 3 runs (5 atoms, 800 k-points): from 13 s (bands at 108 k-points) to 18 s (bands at 264 k-points) on 4 vCPUs (Intel Xeon), summing to 45 s.", "BoltzTraP2, band interpolation and Boltzmann transport, 2 runs (5 atoms, 5 bands): 4 s (108 irreducible k-points) and 4 s (264 irreducible k-points) on 4 vCPUs (Intel Xeon).", "Together these used 3.5 vCPU-minutes."]}}